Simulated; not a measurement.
{"material": "amorphous Ge₅Se₈₅Te₁₀", "family": "infrared chalcogenide glasses", "design": {"base": "Se", "second": "Ge", "second_percent": 5, "third": "Te", "third_percent": 10, "fourth": null, "fourth_percent": 0}, "nominal_atomic_percent": {"Ge": 5.0, "Se": 85.0, "Te": 10.0}, "method": "One cell of this glass, which learned potentials quenched from the melt and DFT then relaxed. One cell's values scatter about the glass's. The melts were cooled under a load, which was chosen to bring six trial glasses near their measured densities. So fast a quench leaves more disorder than a real glass has, and the composition may really crystallise or unmix. VASP then calculated the cells in r²SCAN+rVV10 at one k-point, without spin. A cell counts as relaxed if no force is over 0.15 eV/Å. A learned potential proposes how the ions follow a strain or a field, and directions in which it slides are pinned. That can leave one cell's modulus a fifth too high. The moduli are Voigt's averages, an upper bound. Neighbours are counted within 0.4 Å of the sum of their covalent radii but not across four-membered rings, and their means are over the atoms. The mean bond length averages each kind of bond's median. The formation energy is from the elements' crystals and molecules, whose runs had their own cutoff and k-meshes, with no correction. The electrons' responses are plain r²SCAN's. The spectrum is of independent electrons on a finer mesh, with the empty bands raised by HSE06's shift. Tauc's line is fitted where α is 100,000 to 400,000 per cm. The index is at 1550 nm, from that spectrum alone. The index leaves out the defects' absorption, below the Tauc gap or under 0.25 eV in r²SCAN. A nearly gapless cell's index can be a fifth from the others'.", "check_against_measurements": {"summary": "Against measurements on chalcogenide films and glasses, this method's mean error, and its root-mean-square error in a change, were: density 3% low and 4% (32 cases, and 1 with no value); Young's modulus 14% low and 20% (32 cases); index 7% high and 11% (18 cases); dielectric constant κ 4% high and 24% (8 cases, and 2 with no value); Tauc gap 22% low and 29% (27 cases). Over amorphous materials of all sorts, they were 1% high and 2% for 50 bond lengths, and 1% high and 13% for 53 coordination numbers. Between like materials the Tauc gap did no better than predicting no change. There were too few cases to judge dielectric constant κ. No formation energy or thermal conductivity was compared.", "properties": {"density": {"bar": "met", "least_change_taken_as_resolved": "10%"}, "Young's modulus": {"bar": "missed, with an error in a change of 20%, against a bar of 13% and 44% for predicting no change", "least_change_taken_as_resolved": "22%"}, "refractive index": {"bar": "missed, with an error in a change of 11%, against a bar of 3.5% and 22% for predicting no change", "least_change_taken_as_resolved": "13%"}, "mean bond length": {"bar": "missed, with an error in a change of 2.7% among films, against a bar of 2% and 22% for predicting no change", "least_change_taken_as_resolved": "4%"}, "mean coordination number": {"bar": "missed, with an error in a change of 13% (15% among films), against a bar of 10% and 69% for predicting no change", "least_change_taken_as_resolved": "17%"}}, "failed": {"Tauc gap, between like materials": "an error in a change of 29%, against a bar of 9% and 24% for predicting no change"}}, "atoms_in_the_cell": {"Ge": 5, "Se": 85, "Te": 10}, "density_g_per_cm3": 4.451, "youngs_modulus_gpa": 13.174, "mean_coordination": 2.14, "mean_bond_length_angstrom": 2.411, "formation_energy_ev_per_atom": 0.051, "bulk_modulus_gpa": 11.957, "shear_modulus_gpa": 5.004, "failures": [], "structure_from_the_learned_potential": {"cubic_cell_side_angstrom": 14.63, "positions_angstrom": {"Ge": [[9.576, 4.954, 10.989], [8.523, 9.912, 11.458], [0.427, 0.336, 8.636], [10.128, 6.621, 6.071], [14.492, 11.618, 9.668]], "Se": [[14.479, 12.114, 4.882], [6.646, 11.643, 3.346], [5.709, 5.033, 9.359], [2.988, 1.043, 1.883], [12.785, 13.662, 5.182], [11.666, 5.787, 7.72], [14.447, 5.581, 9.656], [8.568, 3.758, 9.183], [4.363, 6.068, 1.685], [6.775, 7.797, 5.661], [9.035, 13.346, 7.353], [4.647, 10.22, 7.498], [3.558, 5.799, 8.769], [2.537, 13.775, 8.785], [6.037, 13.971, 0.421], [10.005, 7.047, 10.113], [6.234, 12.481, 9.583], [11.526, 1.883, 10.098], [5.626, 14.106, 6.025], [9.669, 9.878, 1.706], [12.69, 8.536, 13.933], [14.574, 9.361, 2.583], [5.219, 8.113, 13.278], [7.333, 11.273, 13.011], [14.299, 0.128, 2.015], [2.744, 12.56, 11.835], [7.697, 12.598, 1.506], [8.161, 4.742, 12.958], [5.296, 3.745, 11.285], [5.858, 9.497, 2.716], [7.659, 0.411, 8.187], [1.32, 3.739, 9.776], [7.129, 8.652, 9.996], [9.938, 11.472, 10.311], [10.766, 8.768, 5.172], [4.996, 3.079, 6.613], [11.462, 3.573, 11.72], [0.22, 8.676, 0.396], [13.23, 13.429, 8.691], [11.878, 11.716, 12.926], [1.931, 13.275, 4.905], [12.362, 11.786, 0.596], [0.718, 1.536, 6.603], [9.477, 8.264, 12.902], [1.886, 8.081, 6.352], [3.553, 1.754, 8.884], [14.125, 7.249, 3.744], [3.218, 9.346, 13.917], [3.49, 11.644, 13.898], [14.216, 8.248, 5.842], [6.705, 10.042, 6.427], [5.276, 1.541, 10.439], [4.227, 1.219, 5.354], [6.592, 13.212, 11.799], [11.739, 13.987, 12.243], [11.117, 8.388, 2.858], [10.191, 3.229, 1.175], [12.868, 6.419, 12.983], [12.216, 14.529, 2.976], [8.138, 6.864, 7.337], [3.14, 5.878, 3.855], [0.321, 3.064, 13.591], [3.15, 7.536, 10.321], [10.018, 0.24, 13.531], [2.498, 2.311, 13.115], [13.234, 9.572, 9.52], [7.218, 0.432, 4.503], [0.383, 12.159, 11.968], [14.589, 1.875, 10.422], [6.528, 2.9, 1.875], [13.377, 4.991, 6.262], [3.818, 6.508, 12.365], [8.61, 3.489, 5.031], [1.785, 11.423, 8.365], [2.68, 9.971, 5.178], [9.958, 5.145, 14.441], [8.231, 8.686, 0.306], [9.838, 5.267, 4.129], [6.943, 1.476, 0.032], [0.15, 6.851, 11.579], [4.52, 3.923, 0.955], [11.523, 1.59, 0.24], [0.544, 4.715, 0.615], [2.322, 3.73, 3.929], [2.687, 0.3, 14.241]], "Te": [[13.062, 2.461, 5.993], [3.212, 13.254, 2.706], [8.903, 1.498, 10.318], [3.254, 9.514, 2.684], [14.582, 3.675, 2.862], [6.212, 4.484, 4.743], [11.069, 10.28, 8.398], [9.424, 13.806, 4.814], [5.1, 10.241, 10.137], [0.182, 12.372, 1.0]]}}, "structure_relaxed_by_dft": {"cubic_cell_side_angstrom": 14.605, "positions_angstrom": {"Ge": [[9.609, 5.132, 11.072], [8.723, 9.82, 11.622], [0.538, 0.269, 8.511], [10.033, 6.714, 5.921], [14.587, 11.531, 9.582]], "Se": [[14.496, 11.809, 4.867], [6.534, 11.687, 3.438], [5.462, 5.106, 9.437], [2.682, 1.054, 1.759], [12.671, 13.205, 5.207], [11.528, 5.696, 7.529], [14.355, 5.377, 9.371], [8.379, 3.985, 9.396], [4.133, 6.136, 1.281], [6.738, 7.941, 5.625], [9.498, 13.965, 7.901], [4.87, 10.288, 7.654], [3.445, 5.78, 8.508], [2.733, 13.841, 8.672], [5.756, 13.981, 0.394], [10.144, 7.217, 10.138], [6.233, 12.34, 9.547], [11.175, 1.847, 10.085], [6.0, 14.512, 5.894], [9.591, 10.179, 1.93], [12.98, 8.158, 14.0], [14.554, 9.014, 2.626], [5.013, 7.944, 12.952], [7.049, 11.022, 12.88], [14.041, 14.536, 2.105], [2.83, 12.374, 11.69], [7.447, 12.674, 1.499], [8.19, 4.95, 13.023], [4.864, 3.888, 11.384], [5.821, 9.534, 2.801], [7.634, 0.458, 8.882], [1.265, 3.601, 9.714], [7.712, 8.363, 10.055], [9.933, 11.524, 10.425], [10.525, 9.033, 5.453], [5.243, 3.55, 6.176], [11.442, 3.584, 11.654], [0.463, 7.985, 0.639], [13.317, 13.342, 8.638], [11.938, 11.598, 12.934], [1.873, 13.187, 4.908], [12.659, 11.306, 0.596], [0.683, 1.491, 6.455], [9.846, 8.387, 13.198], [1.999, 7.948, 6.333], [4.037, 1.535, 8.694], [13.894, 7.125, 4.047], [3.394, 9.334, 14.076], [3.67, 11.614, 13.767], [14.279, 8.188, 6.081], [6.941, 10.094, 6.574], [5.177, 1.609, 10.73], [4.551, 1.544, 5.1], [7.068, 13.054, 11.722], [11.916, 13.865, 12.409], [11.202, 9.003, 3.179], [9.844, 3.008, 1.208], [12.94, 6.132, 12.875], [12.02, 13.909, 2.983], [7.973, 6.589, 7.111], [2.98, 6.069, 3.543], [14.562, 2.61, 13.544], [2.927, 7.703, 9.862], [9.92, 0.036, 13.398], [2.219, 2.245, 13.001], [13.206, 9.551, 9.562], [7.866, 14.52, 4.462], [0.478, 12.037, 11.908], [14.484, 1.742, 10.263], [6.243, 2.976, 1.628], [13.261, 4.819, 6.181], [3.227, 6.752, 11.998], [8.533, 3.919, 4.405], [1.89, 11.338, 8.295], [2.696, 9.965, 5.262], [9.914, 5.064, 0.03], [8.505, 8.648, 0.513], [9.853, 5.733, 3.752], [6.702, 1.447, 14.467], [0.013, 6.735, 11.238], [4.209, 3.946, 0.682], [11.227, 1.408, 0.306], [14.587, 4.366, 0.523], [2.384, 3.848, 3.78], [2.623, 0.244, 14.09]], "Te": [[12.94, 2.253, 5.982], [3.328, 13.432, 2.843], [8.676, 1.838, 10.809], [3.25, 9.519, 2.794], [14.579, 3.514, 2.899], [6.114, 4.881, 4.185], [11.036, 10.309, 8.493], [9.749, 0.891, 5.905], [5.382, 10.018, 10.229], [0.323, 12.294, 0.935]]}}, "run_times": ["melt and quench on a learned NEP in LAMMPS, and an anneal on PET-MAD-S 1.6, 6 runs (100 atoms): 1,049 to 1,454 s each on 4 vCPUs (AMD EPYC).", "r²SCAN+rVV10 relaxation in VASP, 6 runs (100 atoms): 1,547 to 4,330 s each on 16 vCPUs (AMD EPYC, Intel Xeon).", "r²SCAN response to a field in VASP, 3 runs (100 atoms): 2,254 to 2,890 s each on 16 vCPUs (AMD EPYC).", "r²SCAN+rVV10 force constants in VASP, 3 runs (100 atoms): 589 to 682 s each on 16 vCPUs (AMD EPYC).", "r²SCAN+rVV10 elastic constants in VASP, 6 runs (100 atoms): 927 to 1,599 s each on 16 vCPUs (AMD EPYC, Intel Xeon).", "HSE06 levels in VASP, 4 runs (100 atoms): 192 to 347 s each on 16 vCPUs (AMD EPYC).", "r²SCAN optical spectrum in VASP, 4 runs (100 atoms): 670 to 797 s each on 16 vCPUs (AMD EPYC).", "r²SCAN response to a field in VASP, with no result: 98 s on 16 vCPUs (AMD EPYC)."]}